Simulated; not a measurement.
{"property": "capture of carriers at a defect's level", "host": "crystalline InGaZnO₄, with Ga and Zn ordered in rows", "formula": "InGaZnO4", "space_group": "P2/m", "defect": "Li on a site of Zn next to an interstitial F", "symbol": "Li_Zn–F_i", "level": "(0/-1)", "series": ["Capture at the levels of Li_Zn–F_i in crystalline InGaZnO₄, with Ga and Zn ordered in rows", "Capture at the (0/-1) level of Li_Zn in crystalline InGaZnO₄, with Ga and Zn ordered in rows, alone and with a neighbouring defect", "Capture at the (0/-1) level of F_i in crystalline InGaZnO₄, with Ga and Zn ordered in rows, alone and with a neighbouring defect"], "method": "Every value is calculated by DFT, and not measured, in our plane-wave PAW DFT code. Each is under its method's name: the screened hybrid HSE06; DD-r²SCAN, which is r²SCAN with a share of 1/ε∞ = 0.247 of unscreened exact exchange; the middle-range hybrid HISS; or plain r²SCAN, whose gap is too narrow. The cell has 168 sites, on r²SCAN's lattice, with one mean-value k-point and smooth cutoffs centred on 510 eV (HSE06 and HISS) and 570 eV (DD-r²SCAN and r²SCAN). Each charge's start came from a search of many sites, shapes and spins in r²SCAN and HSE06, on an earlier build. HSE06 relaxed those starts. To find two states that a downhill path joins, one charge's structure is then given the other charge and relaxed. Each method relaxed both states at those spins, and followed each along the line through the minima, with closed shells kept unpolarised. Lower electronic states were searched for at both minima's structures, and not at the other points. The points take a looser SCF tolerance than the default, which moved a test's energy by under 0.2 meV. Where the carrier leaves its orbital on the defect, the difference of the two curves is extended as a straight line. Levels have Kumagai and Oba's correction (Phys. Rev. B 89, 195205), and count from that method's own band edges. The ions beyond the cell are added, as a second vibration that a point charge displaces, to the relaxation energies, Huang–Rhys factors, light, barriers and cross-sections. Cross-sections follow Alkauskas, Yan and Van de Walle (Phys. Rev. B 90, 075202), on each method's anharmonic curves. All take HSE06's electron–phonon coupling with the bands within 26 meV of the edge, uncorrected for the cell's charge, and a point charge's Sommerfeld factor at HSE06's harmonic mean mass. That analysis is by our own code. There is no spin–orbit coupling, dispersion term, vibrational entropy or narrowing of the gap by vibrations.", "lab_check": {"result": "This kind missed most of the marks that were set before it was compared with measurements. Only its levels passed. The figures are HSE06's, mostly for Si, Ge and GaN, and no gate oxide or silicon nitride was checked.", "levels": "Passed in HSE06 and DD-r²SCAN, and missed in the other two. 55 of 57 were found, and missed by 0.13 eV on average (10% of the gap), and by up to 0.67. DD-r²SCAN's missed by 0.13, HISS's by 0.18 and r²SCAN's by 0.28. Differences within a host missed by 0.14 eV, which is 90% of their mean size, though those over 0.2 eV had the right sign in 93% of pairs. The only three in oxides (Ga₂O₃ and ZnO) were all about 0.4 eV too shallow (34 to 71% of their depth). HSE06's gaps of GaN and AlN are 8% too narrow, and the other hybrids' 5 to 16% too wide. Oxides' gaps may be further off.", "relaxation_energies": "Missed. 20 were too large by 0.17 eV on average (53% of the measured mean), as an offset and not a factor, and the other hybrids' were larger still. In GaN about 0.07 eV of that comes from how the measured ones are defined. Changes within a host were good to 28%, and those over 0.1 eV had the right sign in 96% of pairs. Ten phonon energies were 37% too low, largely as they leave out the ions beyond the cell.", "light": "Missed. All 16 energies were too low, by 0.45 eV on average (17%; DD-r²SCAN's missed by 12% and HISS's by 11%) and by up to 1.3 in ZnO, though changes over 0.2 eV within a host all had the right sign. Ten widths in GaN were within 11% on average, but their order was unreliable.", "cross_sections": "Missed badly. 30 of 44 got a value. The 16 that release under three times their relaxation energy were off by a median factor of 10, and by up to 10⁵. The other 14 were off by a median factor of about 6,000, and by up to 10¹⁰ or more, nearly all too low, as were all 7 at attractive centres.", "barriers": "Missed. The cross-sections' own had a value for only 11, which missed by 0.02 eV on average, or as much as their size. Of the 16 classical barriers on the curves, 8 were under 0.1 eV, and the rest were 0.12 to 2.3 eV. So a high barrier or a small cross-section here doesn't show that the real capture is slow."}, "known_error": "A random sample, of 69 levels of 25 defects, was repeated in HSE06 in a cell about twice as large, at one k-point. In gaps over 2 eV the levels moved by 0.3% of the gap on average, the relaxation energies by 1.5% of their mean and the barriers by 5% of theirs. In narrower gaps those were 1.3%, 7% and 27%, the last mostly in a few cases. Cross-sections typically moved under twofold, but at worst by over 10⁵ (in Ge). By the later, fuller set of those repeats, about one in nine distances between the minima, and one in seven Huang–Rhys factors, moved by 10% or more. Searching 26 crossings in all coordinates changed their barriers by about 20% of their mean, and lowered 5 by over 0.1 eV. In a small cell, VASP's HSE06 repeated 172 sums of the two relaxation energies to 0.3% of their mean in the wider gaps, and to 0.5% in the narrower. In one more it ended in another electronic state, and was 55% higher. A barrier that rests on an extended curve is rough. Searching 61 defects again, with three times the random moves, found a lower state at 7 of their 183 stable charges (4%).", "definitions": "Q is the mass-weighted distance along the straight line from the higher charge's minimum (x = 0) to the lower's (x = 1). A charge's relaxation energy is its energy at the other's structure above its own minimum. Its phonon energy is from the cell's curvature along Q about that minimum, and its Huang–Rhys factor counts the phonons in its relaxation. A barrier on the curves is the least classical energy at which the two states meet, with the carrier at its band's edge. Tunnelling or a crossing off the line can make a real activation energy far lower, and a repulsive centre's field adds to it. Marcus's is (released − λ)²/4λ, for the mean relaxation energy λ, where the two are within twofold. A capture is inverted if it releases more than the final charge's relaxation energy. Light's energies are vertical ones, between the level and that band's edge. They're given where they lie in the gap and both charges keep the carrier on the defect, and don't show that it glows. A width is at half height, for a Gaussian. It takes one vibration along the line for all those in the cell, and so is narrower than they would give wherever soft and stiff ones both take part. A cross-section is for direct capture by many phonons alone, into one final structure, and is the coefficient over √(3kT/m), with the density-of-states mass. It leaves out capture through excited or hydrogen-like states, other vibrations, Auger capture and light, so a real one can be far larger. The carrier is taken to be in its band, though many oxides trap holes by themselves. A host's atom between the sites, with an empty site beside it, has sometimes just swung aside by about 1 Å, with its bonds whole. A small v is a vacancy.", "notes_with_values_in_HSE06_unless_they_name_another_method": ["Some of these results are doubtful; see the notes after them."], "band_gap_eV": {"HSE06": 3.02, "DD-r²SCAN": 4.08, "HISS": 4.04, "r²SCAN": 1.79}, "level_above_valence_band_eV": {"HSE06": 0.96, "DD-r²SCAN": 1.55, "HISS": 1.39, "r²SCAN": 0.23}, "distance_between_the_minima_u½Å": {"HSE06": 3.68, "DD-r²SCAN": 3.66, "HISS": 3.79, "r²SCAN": 3.42}, "longest_move_of_an_atom_Å": {"HSE06": 0.23, "DD-r²SCAN": 0.23, "HISS": 0.23, "r²SCAN": 0.22}, "part_of_each_relaxation_energy_from_ions_beyond_the_cell_eV": 0.26, "states": [{"charge": 0, "net_spin_μB": 2, "structure_in_HSE06": "One F lies between the sites, with 1 Li at 1.80 Å, 1 Ga at 1.94 Å, 1 Zn at 2.03 Å and 3 O at 2.27 to 2.39 Å. One Li lies on a 5-fold site of Zn, with 1 F at 1.80 Å and 5 O at 1.91 to 2.48 Å. Those two atoms are 1.80 Å apart.", "relaxation_is_a_rough_one_from_an_extended_curve_in": "HSE06, DD-r²SCAN and r²SCAN", "relaxation_energy_eV": {"HSE06": 1.16, "DD-r²SCAN": 1.29, "HISS": 1.32, "r²SCAN": 0.61}, "phonon_energy_meV": {"HSE06": 25, "DD-r²SCAN": 26, "HISS": 27, "r²SCAN": 21}, "Huang_Rhys_factor": {"HSE06": 40.0, "DD-r²SCAN": 43.0, "HISS": 44.0, "r²SCAN": 20.0}}, {"charge": -1, "net_spin_μB": 1, "structure_in_HSE06": "One F lies between the sites, with 1 Li at 1.80 Å, 1 Ga at 1.87 Å, 1 Zn at 2.14 Å and 3 O at 2.19 to 2.40 Å. One Li lies on a 5-fold site of Zn, with 1 F at 1.80 Å and 4 O at 1.96 to 2.41 Å. Those two atoms are 1.80 Å apart.", "relaxation_energy_eV": {"HSE06": 1.38, "DD-r²SCAN": 1.55, "HISS": 1.8, "r²SCAN": 0.69}, "phonon_energy_meV": {"HSE06": 30, "DD-r²SCAN": 31, "HISS": 31, "r²SCAN": 26}, "Huang_Rhys_factor": {"HSE06": 42.0, "DD-r²SCAN": 45.0, "HISS": 53.0, "r²SCAN": 20.0}}], "electron_capture": {"reaction": "Li_Zn–F_i(0) + e⁻ → Li_Zn–F_i(-1)", "centre": "neutral", "energy_released_eV": {"HSE06": 2.06, "DD-r²SCAN": 2.54, "HISS": 2.65, "r²SCAN": 1.56}, "barrier_rests_on_an_extended_curve_in": "HSE06, DD-r²SCAN and HISS", "barrier_on_the_curves_eV": {"HSE06": 0.05, "HISS": 0.09, "r²SCAN": "not found, as the level stops moving"}, "Marcus's_barrier_eV": {"HSE06": 0.12, "DD-r²SCAN": 0.22, "HISS": 0.19, "r²SCAN": 0.32}, "emitted_light_eV": {"HSE06": 0.68, "DD-r²SCAN": 0.99, "HISS": 0.85, "r²SCAN": 0.87}, "its_width_at_0_K_eV": {"HISS": 0.6, "r²SCAN": 0.33}, "absorbed_light_that_frees_the_carrier_eV": {"HISS": 3.97}, "no_cross_section": "No usable electron–phonon coupling was obtained."}, "hole_capture": {"reaction": "Li_Zn–F_i(-1) + h⁺ → Li_Zn–F_i(0)", "centre": "attractive", "energy_released_eV": {"HSE06": 0.96, "DD-r²SCAN": 1.55, "HISS": 1.39, "r²SCAN": 0.23}, "barrier_rests_on_an_extended_curve_in": "HSE06, DD-r²SCAN, HISS and r²SCAN", "barrier_on_the_curves_eV": {"HSE06": 0.01, "DD-r²SCAN": 0.02, "HISS": 0.0, "r²SCAN": 0.08}, "Marcus's_barrier_eV": {"HSE06": 0.02, "DD-r²SCAN": 0.0, "HISS": 0.0, "r²SCAN": 0.07}, "emitted_light_eV": {"HISS": 0.07}, "absorbed_light_that_frees_the_carrier_eV": {"HSE06": 2.34, "DD-r²SCAN": 3.1, "HISS": 3.2, "r²SCAN": 0.92}, "no_cross_section": "No usable electron–phonon coupling was obtained."}, "agreement_between_methods": {"the_level_lies": {"in the gap's lower half": "HSE06, DD-r²SCAN, HISS and r²SCAN"}, "the_lower_barrier_on_the_curves_is": {"neither, within 0.05 eV or both too high": "HSE06", "the hole's": "DD-r²SCAN and HISS"}, "the_electron's_capture_is": {"inverted": "HSE06, DD-r²SCAN, HISS and r²SCAN"}, "the_hole's_capture_is": {"not inverted": "HSE06 and r²SCAN", "inverted": "DD-r²SCAN and HISS"}, "range_of_λ_among_the_hybrids_as_percent_of_its_mean": 21}, "atoms_in_HSE06": {"orbital_that_takes_the_carrier": "By Löwdin's projections at x = 0.5 and one k-point, which can make like atoms differ, it has 42% on O3 (mostly p) and 38% on O10 (mostly p), and 6% on the half of the atoms that is furthest from the defect.", "bonds_and_near_distances_that_change_most_Å_from_0_to_-1": ["O3–O10 2.25 → 2.56", "O3–Li1 2.245 → 1.991", "O3–Zn1 2.219 → 1.996", "Ga3–O10 2.467 → 2.322", "Zn1–F1 2.029 → 2.136", "Ga2–O12 1.910 → 2.010", "Zn2–O4 2.194 → 2.116"], "columns": "atom | place at x = 0, in Å from the defect's middle | move to x = 1, in Å | moments at x = 0 and 1, in μB | Bader charges likewise", "nearest_atoms": ["F1 | -0.81 0.39 0.02 | -0.09 -0.17 -0.12 | 0.06 0.06 | -0.79 -0.78", "Li1 | 0.81 -0.39 -0.02 | 0.03 0.14 -0.04 | 0.01 0.00 | 0.90 0.90", "O1 | 2.42 -1.34 0.39 | -0.01 0.01 -0.01 | 0.00 0.00 | -1.37 -1.37", "Ga1 | -2.61 -0.33 0.09 | -0.07 -0.01 -0.01 | 0.01 0.01 | 2.05 2.05", "O2 | 0.68 -0.46 -2.00 | 0.01 -0.01 -0.02 | 0.01 0.00 | -1.32 -1.31", "Zn1 | -1.02 2.40 0.03 | 0.07 -0.06 -0.03 | 0.01 0.00 | 1.41 1.40", "O3 | 1.03 1.76 0.58 | -0.15 -0.08 -0.14 | 0.52 0.01 | -1.02 -1.36", "O4 | -1.16 -1.81 0.45 | -0.07 -0.04 0.08 | 0.66 0.66 | -0.91 -0.89", "O5 | 0.75 -0.38 2.34 | 0.01 0.02 0.01 | 0.00 0.00 | -1.34 -1.35", "O6 | -2.87 1.56 0.29 | 0.02 0.00 0.00 | 0.00 0.00 | -1.34 -1.34", "O7 | -2.62 -0.46 -1.85 | -0.06 -0.01 -0.03 | 0.01 0.00 | -1.32 -1.32", "O8 | -0.97 2.42 -1.98 | -0.03 0.00 -0.03 | 0.01 0.00 | -1.30 -1.30", "O9 | -0.92 2.46 2.30 | 0.02 0.01 0.02 | 0.00 0.00 | -1.34 -1.34", "Zn2 | -0.94 -1.35 2.58 | 0.00 0.02 -0.03 | 0.01 0.01 | 1.37 1.38", "Ga2 | 0.66 1.47 2.59 | 0.11 0.06 -0.16 | 0.00 0.00 | 2.01 2.00", "Ga3 | 2.52 2.55 -0.11 | -0.09 -0.05 0.14 | 0.00 0.00 | 1.97 1.97", "O10 | 2.27 2.42 2.34 | 0.12 0.05 0.01 | 0.39 0.00 | -1.11 -1.35", "O11 | -1.04 -3.32 2.24 | -0.01 -0.03 0.04 | 0.23 0.20 | -1.22 -1.24", "O12 | 0.68 1.49 4.50 | 0.03 0.02 -0.06 | 0.00 0.00 | -1.33 -1.33"]}, "curves_in_HSE06": {"columns": "x | Q in u½Å | the cell's energy in eV above its own minimum, of Li_Zn–F_i(0) | of Li_Zn–F_i(-1). Brackets mark a point that the curve leaves out, as one charge's electrons are changing their state there or before it, and a dash one that wasn't obtained.", "points": ["-1.52 | -5.58 | 2.585 | –", "-1.14 | -4.17 | 1.413 | –", "-0.76 | -2.79 | 0.612 | (1.658)", "-0.38 | -1.40 | 0.150 | (1.278)", "0.00 | 0.00 | 0.000 | (1.117)", "0.25 | 0.92 | 0.061 | 0.732", "0.50 | 1.84 | 0.236 | 0.336", "0.75 | 2.76 | 0.509 | 0.086", "1.00 | 3.68 | (0.789) | 0.000", "1.32 | 4.85 | (0.982) | 0.149", "1.64 | 6.02 | – | 0.613", "1.95 | 7.18 | – | 1.415", "2.27 | 8.36 | – | 2.619"]}, "host_crystal": {"primitive_cell_Å": ["6.6346 0.0248 0.0275", "-1.6479 2.8543 0.0000", "1.6985 0.9806 8.6074"], "supercell_matrix": [[-2, -3, 1], [0, 3, -1], [-1, -3, -1]], "nearest_image_Å": 13.2, "means_over_directions_in_r²SCAN": {"optical_permittivity": 4.05, "static_permittivity": 11.9, "mean_longitudinal_optical_phonon_meV": 70}, "masses_of_one_band_and_valley_in_HSE06": {"electron": {"density_of_states": 0.25, "harmonic_mean": 0.25}, "hole": {"density_of_states": 2.1, "harmonic_mean": 1.7}}}, "notes_on_the_results": {"notes_with_values_in_HSE06_unless_they_name_another_method": ["The search for starts, in HSE06 or r²SCAN, met a state well under its own lowest Li_Zn–F_i(0), at this charge or another, in which the host had rearranged further or another defect had formed. That state wasn't taken as a start.", "In HSE06 and DD-r²SCAN the carrier changes its orbital on the defect between the minima. The curves keep to one orbital, so barriers beyond that change are less sure.", "In r²SCAN the level stops moving along the line before it reaches the conduction band. An excited state, which an extended curve may follow, or other motions could still take it there, so this doesn't show that electrons are captured slowly.", "In r²SCAN the carrier moves to other atoms on the way to the conduction band, and the curves follow it. Its first orbital might still reach the band."]}, "run_times": ["HSE06 relaxation and search for lower electronic states in our DFT code, 3 runs (169 atoms): 32 to 58 s each on one H100.", "HSE06 in our DFT code: both charges' relaxations, the points of both curves, and the searches for lower electronic states (169 atoms): 315 s on one H100.", "HSE06 relaxation of the perfect supercell, and band edges in the primitive cell, in our DFT code (168 atoms): 20 s on one H200.", "HSE06 electron–phonon couplings with the band edges in our DFT code (169 atoms): 213 s on one H100.", "DD-r²SCAN in our DFT code: both charges' relaxations, the points of both curves, and the searches for lower electronic states (169 atoms): 439 s on one H100.", "DD-r²SCAN relaxation of the perfect supercell, and band edges in the primitive cell, in our DFT code (168 atoms): 20 s on one H200.", "HISS in our DFT code: both charges' relaxations, the points of both curves, and the searches for lower electronic states (169 atoms): 538 s on one H100.", "HISS relaxation of the perfect supercell, and band edges in the primitive cell, in our DFT code (168 atoms): 41 s on one H200.", "r²SCAN in our DFT code: both charges' relaxations, the points of both curves, and the searches for lower electronic states (169 atoms): 1,908 s on 32 vCPUs (AMD EPYC 9755).", "r²SCAN relaxation of the perfect supercell, and band edges in the primitive cell, in our DFT code (168 atoms): 36 s on 32 vCPUs (AMD EPYC)."]}